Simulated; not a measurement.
{"subject": "A step of wet etching: the Ga–N bond of GaCl₂(H₂O)–NH₂, attacked in water by H₃PO₄, with 3 further water molecules", "context": "The cluster is a free molecule that stands for one site of GaN, with no lattice to hold it. A metal starts with at most four neighbours here, fewer than it has in many solids, and so may react far more easily than its film. Its levels include its uptake of water, which is taken to be fast, so they aren't like for like with a nonmetal's. It can take up only the case's own few waters, which it shares with any second metal, so it may still have too few. The etchant is met in hot phosphoric acid. Clusters and etchants are crossed systematically, so this needn't be a workable etch, and one step's rate isn't a film's etch rate.", "cluster_smiles": "[OH2]->[Ga:1]([Cl])([Cl])[NH2:2]", "etchant_smiles": "[OH:3]P(O)(O)=O", "numbered_atoms": "1 is the centre, 2 leaves it, and 3 or an atom like it attacks. Protons on N, O, S and halogens are free to move, so the names are of the starting forms.", "total_charge": 0, "method": {"search": "A learned potential (OrbMol-v2), with a correction for the solvent that we fitted to DFT, searched at random for the complexes, intermediates and saddles, with protons passing directly or by way of the other molecules. It kept only paths on which the named etchant breaks the named bond, though a water may bind the centre too, and which leave the cluster's other bonds whole. So an attack by another of the molecules, on another bond or on a capping group may be faster. Most of that search ran on a quicker network that we taught to copy the potential, which then refined the lowest. A second search tried more of the waters on each metal, and other ways of sharing them and their protons, at the minima and saddles of the likelier paths, and a third did so again at those that then seemed to decide the barrier. DFT converged those that seemed clearly lower, and ωB97M-V chose among them. B3LYP-D4 binds each of a metal's ligands about 10 kJ/mol more weakly than ωB97M-V. That, and its liking for H₃O⁺, were then allowed for in choosing those forms, the paths and the side wells. All structures are closed shells, so no path by way of radicals, or of the solid's own electrons and holes, was searched.", "structures_and_vibrations": "B3LYP-D4 in PySCF, in a C-PCM continuum of water with SMD's radii (but at least 2 Å for metals), then converged the lowest candidates, followed each saddle downhill to both its ends by relaxations in short steps, and gave the vibrations, by differences of its forces. Its basis is def2-SVP on H to F, and def2-TZVP on heavier atoms without the main groups' f functions, with diffuse functions on N, chalcogens and halogens. Every structure, vibration and energy here is from DFT or beyond. ", "energies": "Final energies are single points by PySCF, in the def2-TZVPD basis with density fitting, in SMD's continuum of water at 25 °C, with SMD18's radii for Br and I and at least 2 Å for each metal. Elements past Kr have def2's scalar-relativistic core potentials, and there is no other relativity, no spin–orbit coupling and no counterpoise correction. The second continuum is C-PCM, with 1.2 times the van der Waals radii (1.32 Å for H, and at least 2.4 Å for metals) and no surface tensions. The values in a vacuum are on the same structures. There most ions with two or more negative charges don't bind their last electrons, which only the basis holds in. CCSD(T) is a composite estimate of its basis limit in a vacuum, with ωB97M-V's solvation energy added: Hartree–Fock in quadruple zeta, MP2's correlation extrapolated from triple and quadruple zeta (both by PySCF), and Psi4's DLPNO-CCSD(T) less its local MP2 in triple zeta, with its normal cut-offs, but for a tight one on pairs and looser ones on triples. The bases are jun-cc-pV(n+d)Z for H, B to F and Al to Cl, cc-pwCVnZ for the d block, and aug-cc-pwCVnZ less its highest diffuse shell for the heavier p block, with core potentials from Cu on. The d block's outer cores and the heavier p block's d shells are correlated, and other cores are frozen. On 14 small reactions of ours, the local approximation was 0.014 eV (0.6% of their mean size) from canonical CCSD(T) on average, and at most 0.04 eV (3%), and bound every complex a little too weakly.", "charges_and_bond_orders": "Charges, Wiberg's bond orders (both in intrinsic atomic orbitals) and frontier levels are ωB97M-V's in SMD. Atoms are numbered by their lines in that point's own structure, and angles are in degrees.", "free_energies": "A free energy adds to each method's energy the zero-point and thermal terms of a rigid rotor and harmonic oscillator, with Grimme's free-rotor entropy for soft modes, at 1 mol/L. Each state is the lowest arrangement that was found for it, with no symmetry number or entropy of conformers, so values are for one bond. Changes of conformer and of hydrogen bonds, the moves of protons away from an intermediate's centre or within the reactants' and products' complexes, and a metal's uptake of water are all taken to be fast.", "barriers_and_rates": "The barrier is the largest rise in free energy along the path, from the separate reactants, their complex, or any intermediate that is reached before that rise's top. B3LYP-D4, with estimated thermal terms, judges which minima off the path are so reached. But where such a minimum seemed deep enough to raise the barrier, and its way in lay within about 30 kJ/mol of that top, ωB97M-V at 25 °C settles it for all methods. Every method's barrier is along the path that is lowest by ωB97M-V, which needn't be its own lowest. Rates are Eyring's, with no tunnelling or recrossing. The continuum is that of pure water at 25 °C at every temperature, which is a rough stand-in for a hot or concentrated bath, and its own entropy is counted in the energy. Bringing molecules together costs a gas's entropy here, so a barrier from the separate reactants probably grows too fast with temperature, by roughly 15 kJ/mol in 100 K, and these rates give no reliable activation energy."}, "known_errors": "These calculations missed their check against measurements, in every method. On 31 measured rates of molecules in water, ωB97M-V's barriers are 13 kJ/mol (17%) off on average, which is over a hundredfold in rate. It orders 49 of 53 clearly different pairs of molecules' rates rightly, but its differences are about as far off as the measured ones are large. Against 19 etch rates of Si, Ge and their compounds, each taken as one site's barrier, it's 27 kJ/mol (30%) off, and orders only 16 of 21 clear pairs rightly, so it doesn't predict selectivities. Its 22 activation energies are 30 kJ/mol (51%) too low on average. No molecule tested an oxidation, fluoride's attack on Si, or any bond of Si or Ge but Si–O, and nothing tested HfO₂, ZrO₂, a low-k film or any III–V compound but AlN. For metals, ωB97M-V's barriers are 15 kJ/mol (29%) too low on average for eight exchanges on dissolved Al and Ga. Against nine etch rates of metals' oxides they are 44 (54%) too low, and order only 8 of 14 clear pairs rightly. In our own tests, three new searches in place of the one, with an earlier and less thorough way of following them up, moved 102 barriers by 4 kJ/mol (6%) on average, 13 of them by over 10, and by at most 26. Converging and vibrating the structures again in a triple-zeta basis on every atom moved 21 smaller cases' barriers by 1.2 kJ/mol (1.4%) on average, and by at most 4. The forces leave out the grid's response. Adding it, on a finer grid, moved 34 structures' free energies by 0.3 kJ/mol on average (0.4% of a typical barrier), and by at most 3.", "separate_reactants": {"about": "The zero of every level is the cluster alone at 1 mol/L, and the etchant together with its waters at 1 mol/L, each in the continuum. The cluster's form has NH₃(Ga) and OH(Ga) in place of the named form's NH₂(Ga) and OH₂(Ga), since none was found that is clearly lower by ωB97M-V. Its metal has taken up no more water there, so the other levels include any that it then binds.", "cluster": {"centre": "Ga2", "centre's_charge": 1.08, "centre's_neighbours": [{"atoms": "Ga2–N1", "group": "NH₃, which leaves", "length_ang": 1.997, "bond_order": 0.48, "charge": -0.78, "hydrogen_bonds_accepted": 0}, {"atoms": "Ga2–O3", "group": "OH", "length_ang": 1.83, "bond_order": 0.7, "charge": -0.93, "hydrogen_bonds_accepted": 0, "angle_from_the_leaving_atom": 104}, {"atoms": "Ga2–Cl4", "group": "Cl", "length_ang": 2.214, "bond_order": 0.81, "charge": -0.44, "hydrogen_bonds_accepted": 0, "angle_from_the_leaving_atom": 106}, {"atoms": "Ga2–Cl5", "group": "Cl", "length_ang": 2.215, "bond_order": 0.81, "charge": -0.44, "hydrogen_bonds_accepted": 0, "angle_from_the_leaving_atom": 106}], "highest_filled_eV": -10.737, "lowest_empty_eV": 0.388}, "etchant_with_its_waters": {"molecules": "H₃PO₄ + 3 H₂O", "highest_filled_eV": -11.023, "imaginary_modes_counted_as_real_per_cm": ["14i"]}}, "mechanism": "binding first: the metal takes a new group, beside its waters or in place of one, and the bond breaks afterwards", "lowest_path_found": [{"point": "the reactants' complex", "molecules": "GaH₉NO₃Cl₂⁺ + H₂PO₄⁻ + H₂O", "free_energy_at_25_C_kJ_per_mol": {"ωB97M-V": 4.9, "PBE0-D3(BJ)": 13.4, "r²SCAN-D4": 1.1, "LC-ωPBE-D3(BJ)": 14.7, "ωB97M-V in C-PCM": -0.7}, "energy_without_thermal_terms_by_ωB97M-V_kJ_per_mol": -72.4, "centre": "Ga2", "centre's_charge": 1.03, "centre's_neighbours": [{"atoms": "Ga2–N5", "group": "NH₃, which leaves", "length_ang": 2.057, "bond_order": 0.43, "charge": -0.77, "hydrogen_bonds_accepted": 0}, {"atoms": "Ga2–O1", "group": "OH₂", "length_ang": 2.056, "bond_order": 0.37, "charge": -0.69, "hydrogen_bonds_accepted": 0, "angle_from_the_leaving_atom": 172}, {"atoms": "Ga2–Cl3", "group": "Cl", "length_ang": 2.323, "bond_order": 0.68, "charge": -0.52, "hydrogen_bonds_accepted": 0, "angle_from_the_leaving_atom": 93}, {"atoms": "Ga2–Cl4", "group": "Cl", "length_ang": 2.317, "bond_order": 0.69, "charge": -0.51, "hydrogen_bonds_accepted": 0, "angle_from_the_leaving_atom": 95}, {"atoms": "Ga2–O11", "group": "OH₂", "length_ang": 2.085, "bond_order": 0.35, "charge": -0.71, "hydrogen_bonds_accepted": 0, "angle_from_the_leaving_atom": 86}, {"atoms": "Ga2–O12", "group": "OH₂", "length_ang": 2.095, "bond_order": 0.34, "charge": -0.7, "hydrogen_bonds_accepted": 0, "angle_from_the_leaving_atom": 88}]}, {"point": "saddle 1", "what": "Between the two ends of its descents, Ga2–O8 forms.", "unstable_mode_per_cm": "81i", "that_mode_mostly_changes": ["Ga2–O8"], "free_energy_at_25_C_kJ_per_mol": {"ωB97M-V": 20.4, "PBE0-D3(BJ)": 16.9, "r²SCAN-D4": 14.4, "LC-ωPBE-D3(BJ)": 22.2, "ωB97M-V in C-PCM": 9.1}, "energy_without_thermal_terms_by_ωB97M-V_kJ_per_mol": -44.1, "centre": "Ga2", "centre's_charge": 1.05, "centre's_neighbours": [{"atoms": "Ga2–N5", "group": "NH₃, which leaves", "length_ang": 1.983, "bond_order": 0.5, "charge": -0.78, "hydrogen_bonds_accepted": 0}, {"atoms": "Ga2–O1", "group": "OH", "length_ang": 1.861, "bond_order": 0.6, "charge": -0.82, "hydrogen_bonds_accepted": 2, "angle_from_the_leaving_atom": 114}, {"atoms": "Ga2–Cl3", "group": "Cl", "length_ang": 2.26, "bond_order": 0.76, "charge": -0.47, "hydrogen_bonds_accepted": 0, "angle_from_the_leaving_atom": 99}, {"atoms": "Ga2–Cl4", "group": "Cl", "length_ang": 2.22, "bond_order": 0.81, "charge": -0.4, "hydrogen_bonds_accepted": 1, "angle_from_the_leaving_atom": 115}, {"atoms": "Ga2–O8", "group": "O(P)", "length_ang": 2.611, "bond_order": 0.15, "charge": -1.03, "hydrogen_bonds_accepted": 0, "angle_from_the_leaving_atom": 71}]}, {"point": "intermediate 1", "what": "an intermediate with the bond whole, and a new group other than water on the metal", "molecules": "GaH₉PNO₆Cl₂ + 2 H₂O", "free_energy_at_25_C_kJ_per_mol": {"ωB97M-V": -11.6, "PBE0-D3(BJ)": -3.1, "r²SCAN-D4": -14.3, "LC-ωPBE-D3(BJ)": -2.0, "ωB97M-V in C-PCM": -23.0}, "energy_without_thermal_terms_by_ωB97M-V_kJ_per_mol": -84.1, "centre": "Ga2", "centre's_charge": 1.03, "centre's_neighbours": [{"atoms": "Ga2–N5", "group": "NH₃, which leaves", "length_ang": 2.052, "bond_order": 0.43, "charge": -0.77, "hydrogen_bonds_accepted": 0}, {"atoms": "Ga2–O1", "group": "OH₂", "length_ang": 2.074, "bond_order": 0.36, "charge": -0.7, "hydrogen_bonds_accepted": 0, "angle_from_the_leaving_atom": 175}, {"atoms": "Ga2–Cl3", "group": "Cl", "length_ang": 2.337, "bond_order": 0.66, "charge": -0.53, "hydrogen_bonds_accepted": 0, "angle_from_the_leaving_atom": 93}, {"atoms": "Ga2–Cl4", "group": "Cl", "length_ang": 2.366, "bond_order": 0.62, "charge": -0.5, "hydrogen_bonds_accepted": 1, "angle_from_the_leaving_atom": 93}, {"atoms": "Ga2–O8", "group": "O(P)", "length_ang": 1.968, "bond_order": 0.45, "charge": -0.98, "hydrogen_bonds_accepted": 0, "angle_from_the_leaving_atom": 88}, {"atoms": "Ga2–O13", "group": "OH₂", "length_ang": 2.104, "bond_order": 0.32, "charge": -0.7, "hydrogen_bonds_accepted": 0, "angle_from_the_leaving_atom": 89}]}, {"point": "saddle 2", "what": "Between the two ends of its descents, Ga2–N5 breaks.", "unstable_mode_per_cm": "138i", "that_mode_mostly_changes": ["Ga2–N5"], "free_energy_at_25_C_kJ_per_mol": {"ωB97M-V": 39.0, "PBE0-D3(BJ)": 35.9, "r²SCAN-D4": 30.6, "LC-ωPBE-D3(BJ)": 41.5, "ωB97M-V in C-PCM": 25.3}, "energy_without_thermal_terms_by_ωB97M-V_kJ_per_mol": -13.5, "centre": "Ga2", "centre's_charge": 1.02, "centre's_neighbours": [{"atoms": "Ga2–N5", "group": "NH₃, which leaves", "length_ang": 2.924, "bond_order": 0.12, "charge": -0.83, "hydrogen_bonds_accepted": 1}, {"atoms": "Ga2–O1", "group": "OH", "length_ang": 1.854, "bond_order": 0.59, "charge": -0.84, "hydrogen_bonds_accepted": 2, "angle_from_the_leaving_atom": 71}, {"atoms": "Ga2–Cl3", "group": "Cl", "length_ang": 2.207, "bond_order": 0.83, "charge": -0.42, "hydrogen_bonds_accepted": 0, "angle_from_the_leaving_atom": 82}, {"atoms": "Ga2–Cl4", "group": "Cl", "length_ang": 2.21, "bond_order": 0.82, "charge": -0.43, "hydrogen_bonds_accepted": 0, "angle_from_the_leaving_atom": 83}, {"atoms": "Ga2–O10", "group": "O(P)", "length_ang": 1.918, "bond_order": 0.49, "charge": -0.95, "hydrogen_bonds_accepted": 0, "angle_from_the_leaving_atom": 172}]}, {"point": "the products' complex", "molecules": "GaH₃PO₅Cl₂⁻ + NH₄⁺ + 3 H₂O", "free_energy_at_25_C_kJ_per_mol": {"ωB97M-V": -14.0, "PBE0-D3(BJ)": -21.7, "r²SCAN-D4": -23.8, "LC-ωPBE-D3(BJ)": -15.9, "ωB97M-V in C-PCM": -20.6}, "energy_without_thermal_terms_by_ωB97M-V_kJ_per_mol": -83.2, "centre": "Ga2", "centre's_charge": 1.06, "centre's_neighbours": [{"atoms": "Ga2–N5", "group": "NH₄, which leaves", "length_ang": 3.794, "bond_order": 0, "charge": -0.61, "hydrogen_bonds_accepted": 0}, {"atoms": "Ga2–O1", "group": "OH", "length_ang": 1.857, "bond_order": 0.6, "charge": -0.85, "hydrogen_bonds_accepted": 2}, {"atoms": "Ga2–Cl3", "group": "Cl", "length_ang": 2.208, "bond_order": 0.83, "charge": -0.43, "hydrogen_bonds_accepted": 0}, {"atoms": "Ga2–Cl4", "group": "Cl", "length_ang": 2.21, "bond_order": 0.82, "charge": -0.43, "hydrogen_bonds_accepted": 0}, {"atoms": "Ga2–O10", "group": "O(P)", "length_ang": 1.866, "bond_order": 0.55, "charge": -0.97, "hydrogen_bonds_accepted": 0}]}], "barrier": {"at_25_C_kJ_per_mol": {"ωB97M-V": 50.6, "PBE0-D3(BJ)": 39.0, "r²SCAN-D4": 44.9, "LC-ωPBE-D3(BJ)": 43.4, "ωB97M-V in C-PCM": 48.3}, "range_over_the_methods_kJ_per_mol": 11.6, "that_range_as_percent_of_ωB97M-V's_barrier": 23, "by_ωB97M-V_it_runs": "from intermediate 1 to saddle 2", "its_parts_by_ωB97M-V_kJ_per_mol": {"energy_in_a_vacuum": 6.8, "the_continuum": 63.7, "zero_point_energy": -16.1, "thermal_enthalpy": 1.1, "minus_T_times_entropy": -5.0}, "the_same_rise_by_the_structures'_B3LYP-D4_kJ_per_mol": 37.6}, "rates": [{"celsius": 25, "barrier_by_ωB97M-V_kJ_per_mol": 50.6, "log10_of_the_rate_per_second_with_1_mol_per_L_of_etchant": {"ωB97M-V": 3.9, "PBE0-D3(BJ)": 6.0, "r²SCAN-D4": 4.9, "LC-ωPBE-D3(BJ)": 5.2, "ωB97M-V in C-PCM": 4.3}}, {"celsius": 80, "barrier_by_ωB97M-V_kJ_per_mol": 50.6, "log10_of_the_rate_per_second_with_1_mol_per_L_of_etchant": {"ωB97M-V": 5.4, "PBE0-D3(BJ)": 5.9, "r²SCAN-D4": 6.2, "LC-ωPBE-D3(BJ)": 5.1, "ωB97M-V in C-PCM": 5.7}}, {"celsius": 160, "barrier_by_ωB97M-V_kJ_per_mol": 65.9, "log10_of_the_rate_per_second_with_1_mol_per_L_of_etchant": {"ωB97M-V": 5.0, "PBE0-D3(BJ)": 5.4, "r²SCAN-D4": 6.0, "LC-ωPBE-D3(BJ)": 4.7, "ωB97M-V in C-PCM": 6.7}}], "net_reaction": {"about": "That bond's reaction with the neutral reagent, between separate molecules in the continuum with no explicit water, each at 1 mol/L but for water, which is pure. The form of [NH2][Ga](<-[OH2])([Cl])[Cl] that is used has NH₃(Ga) and OH(Ga) in place of the named form's NH₂(Ga) and OH₂(Ga), since none was found that is clearly lower by ωB97M-V. Against eight measured equilibria, ωB97M-V's net reactions are 28 kJ/mol (109%) too favourable for the four in which HF replaces a borate's OH, and 6 (47%) off on average for the rest.", "smiles": "O=P(O)(O)O + [NH2][Ga](<-[OH2])([Cl])[Cl] >> N + O=P(O)(O)[O][Ga](<-[OH2])([Cl])[Cl]", "free_energy_at_25_C_kJ_per_mol": {"ωB97M-V": 19.7, "PBE0-D3(BJ)": 21.1, "r²SCAN-D4": 20.2, "LC-ωPBE-D3(BJ)": 22.8, "CCSD(T)": 22.6, "ωB97M-V in C-PCM": 18.2}, "energy_without_thermal_terms_by_ωB97M-V_kJ_per_mol": 10.3}, "starts_in_the_search": 10946, "series": ["GaCl₂(H₂O) bound to an element of group V, in which what changes is the group that leaves", "GaCl₂(H₂O)–NH₂ with each etchant"], "structures_ang": {"the separate cluster": ["N -0.244 0.197 1.296", "Ga 0.060 0.145 -0.677", "O 0.556 -1.590 -0.988", "Cl 1.630 1.647 -1.102", "Cl -1.857 0.738 -1.616", "H -0.501 1.136 1.623", "H -0.998 -0.441 1.576", "H 0.755 -1.748 -1.923", "H 0.599 -0.084 1.810"], "the reactants' complex": ["O 1.597 -1.045 -0.281", "Ga 0.906 0.334 -1.640", "Cl 1.762 -0.873 -3.430", "Cl 2.724 1.699 -1.195", "N -0.030 1.684 -2.877", "O -1.941 -0.618 0.617", "P -1.296 -1.455 1.704", "O -0.963 -0.533 2.962", "O -2.347 -2.487 2.320", "O -0.096 -2.252 1.281", "O -0.136 1.258 -0.087", "O -0.817 -0.853 -1.756", "O 1.015 1.225 2.376", "H 0.923 -1.506 0.322", "H 2.274 -0.666 0.302", "H -0.376 2.495 -2.356", "H -0.832 1.260 -3.352", "H -3.213 -2.103 2.541", "H -0.237 0.128 2.792", "H 0.604 2.031 -3.602", "H 0.401 1.355 0.739", "H -0.911 0.711 0.206", "H -0.631 -1.765 -2.029", "H -1.334 -0.904 -0.898", "H 1.903 0.837 2.438", "H 1.052 2.041 2.901"], "saddle 1": ["O -0.360 -0.459 1.708", "Ga 0.360 -1.930 0.823", "Cl 1.019 -3.267 2.521", "Cl -0.989 -3.231 -0.368", "N 2.125 -1.574 -0.006", "O -2.054 0.737 -2.307", "P -0.932 0.897 -1.223", "O 0.033 -0.237 -1.139", "O -1.657 1.101 0.162", "O -0.304 2.263 -1.654", "O 1.742 1.316 1.897", "O -3.275 -1.546 -2.072", "O 1.714 2.967 -0.238", "H -0.719 -0.695 2.578", "H 1.691 1.789 2.741", "H 2.722 -1.039 0.634", "H 1.987 -1.012 -0.853", "H -2.652 -2.067 -1.529", "H 2.628 -2.433 -0.253", "H -1.230 0.504 0.874", "H 1.723 2.387 0.573", "H 0.961 0.711 1.890", "H -4.081 -1.482 -1.534", "H -2.570 -0.135 -2.232", "H 0.500 2.564 -1.088", "H 1.617 3.873 0.093"], "intermediate 1": ["O -1.121 -0.499 1.790", "Ga 0.301 -1.336 0.532", "Cl 0.740 -2.953 2.162", "Cl -1.342 -2.592 -0.617", "N 1.814 -2.004 -0.683", "O 0.047 2.752 -0.702", "P -0.811 1.422 -0.783", "O 0.125 0.218 -0.661", "O -1.334 1.533 -2.264", "O -1.919 1.404 0.235", "O 1.306 2.567 1.654", "O -2.257 -0.765 -3.086", "O 1.706 -0.130 1.532", "H -1.811 -1.129 2.052", "H 2.143 3.045 1.773", "H 1.724 -1.611 -1.624", "H 1.815 -3.023 -0.772", "H -2.012 -1.368 -2.350", "H 2.733 -1.728 -0.323", "H -1.735 0.670 -2.615", "H 1.527 0.845 1.582", "H 0.745 2.842 2.398", "H -3.226 -0.799 -3.126", "H 0.544 2.812 0.161", "H -1.577 0.254 1.292", "H 1.873 -0.427 2.442"], "saddle 2": ["O 0.264 1.751 -0.128", "Ga -1.125 0.665 0.448", "Cl -3.157 1.110 -0.287", "Cl -1.052 -0.007 2.552", "N -1.426 3.301 1.680", "O 0.095 -3.190 -1.353", "P 0.460 -1.711 -1.065", "O 0.918 -1.161 -2.439", "O 1.640 -1.733 -0.051", "O -0.732 -0.942 -0.522", "O -0.770 -4.585 0.615", "O 0.815 1.340 -2.692", "O 2.501 0.534 0.674", "H -1.277 -4.023 1.224", "H -1.762 4.101 1.139", "H 0.072 2.618 0.274", "H -2.229 2.953 2.207", "H -0.236 -3.744 -0.555", "H 0.577 1.621 -1.762", "H 2.008 -0.815 0.276", "H 0.865 -0.121 -2.576", "H -0.045 -4.943 1.155", "H -0.767 3.668 2.370", "H 0.071 1.615 -3.250", "H 2.581 0.600 1.638", "H 1.715 1.099 0.431"], "the products' complex": ["O 1.736 1.006 -1.772", "Ga 1.883 -0.704 -1.065", "Cl 2.871 -2.102 -2.460", "Cl 2.895 -0.676 0.900", "N 0.408 2.604 0.061", "O -1.989 -0.114 -1.377", "P -1.208 -0.893 -0.262", "O -2.027 -2.026 0.255", "O -0.930 0.206 0.848", "O 0.148 -1.353 -0.842", "O -0.260 -0.711 3.168", "O -0.603 1.254 -3.061", "O -1.166 -3.192 2.561", "H 1.017 2.138 -0.657", "H 2.559 1.326 -2.173", "H -0.179 3.319 -0.381", "H 0.981 3.038 0.792", "H -1.440 0.449 -2.033", "H -0.188 1.858 0.471", "H -0.658 -0.140 1.772", "H -0.544 -1.659 3.074", "H -0.814 -0.345 3.874", "H -0.853 2.191 -3.054", "H 0.314 1.221 -2.678", "H -1.484 -2.863 1.683", "H -0.470 -3.835 2.356"]}, "run_times": ["search by a learned potential (OrbMol-v2) plus a model of solvation (26 atoms): 744 s on 32 vCPUs (Intel Xeon).", "convergence of saddles, with the descents to their ends, by B3LYP-D4 in C-PCM water, in PySCF, 3 runs (26 atoms): 727 to 1,292 s each on 16 vCPUs (AMD EPYC).", "relaxation of the lowest candidates by B3LYP-D4 in C-PCM water, in PySCF, 5 runs (26 atoms): 249 to 601 s each on 16 vCPUs (AMD EPYC, Intel Xeon).", "search by a learned potential (OrbMol-v2) plus a model of solvation, 7 runs (9 to 26 atoms): 22 to 1,136 s each on 16 vCPUs (AMD EPYC, Intel Xeon).", "vibrations by B3LYP-D4 in C-PCM water, in PySCF, 7 runs (26 atoms): 638 to 1,293 s each on 32 vCPUs (AMD EPYC, Intel Xeon).", "def2-TZVPD single points in PySCF, in four functionals in SMD water, and in ωB97M-V also in C-PCM and a vacuum, 8 runs (26 atoms): 517 to 1,146 s each on 8 vCPUs (AMD EPYC, Intel Xeon).", "search by a learned potential (OrbMol-v2) plus a model of solvation, 3 runs (4 to 9 atoms): 14 to 191 s each on 4 vCPUs (AMD EPYC).", "relaxation of the lowest candidates by B3LYP-D4 in C-PCM water, in PySCF, 5 runs (4 to 17 atoms): 19 to 276 s each on 4 vCPUs (AMD EPYC, Intel Xeon).", "vibrations by B3LYP-D4 in C-PCM water, in PySCF, 3 runs (4 to 9 atoms): 12 to 173 s each on 4 vCPUs (AMD EPYC).", "vibrations by B3LYP-D4 in C-PCM water, in PySCF, 3 runs (13 to 17 atoms): 212 to 265 s each on 16 vCPUs (AMD EPYC).", "def2-TZVPD single points in PySCF, in four functionals in SMD water, and in ωB97M-V also in C-PCM and a vacuum, 6 runs (4 to 17 atoms): 14 to 440 s each on 4 vCPUs (AMD EPYC, Intel Xeon).", "relaxation of the lowest candidates by B3LYP-D4 in C-PCM water, in PySCF (13 atoms): 165 s on 8 vCPUs (AMD EPYC)."]}